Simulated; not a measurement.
{"formula": "KPa2S3", "space_group": "P6_3/mmc", "property": "relaxed structure and formation energy", "method": {"name": "r²SCAN", "program": "dft", "known_error": "On compounds of Pa to Cm in our tests, with or without rVV10, it missed over 50 measured formation enthalpies by 0.07 to 0.08 eV per atom and 147 volumes by 2.2% on average. Its competing phases and elements may have used any of our builds. Put on one zero, their energies agreed within 0.13 meV per atom in nine of ten, but about one magnetic run in fifty ended in another state."}, "notes": ["A learned potential took the relaxation's first steps, and DFT finished it. No distortion of lower symmetry was looked for, except any that an order of spins or orbitals brings, so the crystal may be unstable against one.", "The values with spin–orbit coupling rest on a further run, with no atom moved and the spins started along c. All the others leave it out. With Pa to Cm we haven't tested the coupling's effect on the formation energy against measurement, and it can differ much between functionals and between programs.", "The hull is built from a list of measured and predicted phases of these elements, in the same method. Most of those were relaxed by a learned potential and then loosely by DFT, which in a few left the potential's cell as it was.", "In our tests the cohesive energies of Th to Cm missed by up to 1 eV per atom.", "The states at the Fermi level are averaged over about 0.1 eV.", "A label such as S1 counts that element's sites, in the structure's order.", "The formation energy is relative to bcc K, tetragonal Pa and orthorhombic S₈.", "Our list of phases has no other structure of this formula, so none was compared.", "Few compounds of Pa have been made, so a missing competing phase is likelier than usual.", "A partly filled 5f shell has several states in r²SCAN, and a calculation can end in one that is up to 0.1 eV per atom above the lowest, with another gap and another ranking of the magnetic orders. In our tests, r²SCAN's volumes for metals with moments on uranium, plutonium or americium ran from 6% too small to 15% too large.", "Protactinium has no stable isotope, so this crystal is radioactive.", "DFT can miss strong correlation in the 5f bands of protactinium, so the real states at the Fermi level may be quite different."], "caution": "Some of these results are doubtful; see the notes after them.", "values": {"formation_energy_eV_per_atom": -1.794, "energy_above_hull_meV_per_atom": 0, "cohesive_energy_eV_per_atom": 5.54, "band_gap_eV": 0.0, "states_at_fermi_level_per_eV_per_atom": 0.53, "unenhanced_sommerfeld_coefficient_mJ_per_K2_per_mol_of_atoms": 1.26, "density_g_per_cm3": 6.89, "volume_Å3_per_atom": 24.01, "magnetic_order": "ferromagnetic", "kind_of_order_is_decided_in_this_method": false, "net_moment_μB_per_formula_unit": 0.94, "formation_energy_with_spin_orbit_eV_per_atom": -1.81, "band_gap_with_spin_orbit_eV": 0.0, "dimensions_of_bonding": 3, "is_polar": false, "nearest_neighbours_Å": {"Pa–S": 2.71, "K–S": 3.18}, "neighbours": {"K": "6 S at 3.18 Å [KS₆ trigonal prism]", "Pa": "6 S (3 at 2.71 and 3 at 2.81 Å) [PaS₆ octahedron, angles 88 to 94°]", "S1": "6 Pa at 2.71 Å", "S2": "3 Pa at 2.81 Å and 3 K at 3.18 Å"}, "shortest_distances_of_other_pairs_Å": {"Pa–Pa": 3.69, "K–K": 3.98}, "lowest_mixture_of_other_formulas": [{"formula": "PaS", "space_group": "Fm-3m", "share_of_atoms": 0.5, "formation_energy_eV_per_atom": -1.733, "structure_is_by_analogy": true}, {"formula": "K2PaS3", "space_group": "C2/m", "share_of_atoms": 0.5, "formation_energy_eV_per_atom": -1.816, "structure_is_from": "Alexandria"}], "energy_above_that_mixture_meV_per_atom": -19}, "structure": {"cell": {"a": 3.98, "c": 20.996}, "sites": [["K", "2b", 0, 0, 0.25], ["Pa", "4f", "1/3", "2/3", 0.0686], ["S", "2a", 0, 0, 0], ["S", "4f", "1/3", "2/3", 0.6454]], "relaxed_in": "r²SCAN", "before_relaxation": {"source": "a guess, made by putting other elements into another crystal's structure, and relaxing or resizing it with learned potentials", "space_group": "P6_3/mmc", "cell": {"a": 3.98, "c": 21.005}, "sites": [["K", "2b", 0, 0, 0.25], ["Pa", "4f", "1/3", "2/3", 0.0692], ["S", "2a", 0, 0, 0], ["S", "4f", "1/3", "2/3", 0.6453]]}}, "notes_on_the_results": {"notes": ["Through its 6 S, Pa shares edges with 9 Pa, and corners with 3 Pa (Pa–S–Pa 180°). That count leaves out K.", "The relaxed crystal is itself among the listed phases, one built by analogy with a form of KPu₂S₃.", "The moments on protactinium are the spins alone, without the orbital moment, which opposes the spin and is usually as large or larger. The real moments on protactinium, and their order, may be quite different, and in many such metals they vanish.", "The magnetic order is undecided, since the lowest states are too close to rank with confidence. DFT often gives a metal weak moments that the real one lacks, so this one's may not be real.", "Its states at the Fermi level have no value with spin–orbit coupling, since the ground state and the further runs with it and without it don't all have the same net moment, which may or may not be the coupling's doing.", "Spin–orbit coupling takes its largest spin moment from 0.21 to 0.09 μB."]}, "run_times": {"relaxation_and_ground_state": ["The learned potential PET-MAD, first guess at the structure, which DFT may not use (12 atoms): 8 s on 4 vCPUs (Intel Xeon).", "r²SCAN single point, 10 runs (12 atoms): from 11 s (162 k-points, light settings) to 53 s (162 k-points, spin-polarised, light settings) on 4 vCPUs (Intel Xeon), summing to 5.5 min.", "r²SCAN single point, 6 runs (spin-polarised): from 10 s (12 atoms, 441 k-points) to 46 s (24 atoms, 100 k-points, light settings) on 16 vCPUs, summing to 2.5 min.", "r²SCAN relaxation (12 atoms, 200 k-points, spin-polarised, 8 steps): 17 s on 16 vCPUs (AMD EPYC).", "r²SCAN single point with band energies (12 atoms, 441 k-points, bands at 114 k-points, spin-polarised): 33 s on 16 vCPUs (Intel Xeon).", "r²SCAN single point with density of states, 2 runs (12 atoms, 128 k-points, 1,024-point k-mesh for the density of states, spin-polarised): 20 to 36 s each on 16 vCPUs (Intel Xeon).", "r²SCAN+SOC single point with density of states (12 atoms, 128 k-points, 1,024-point k-mesh for the density of states): 40 s on 16 vCPUs (Intel Xeon).", "Together these used 1.7 vCPU-hours."]}}